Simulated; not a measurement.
{"formula": "Mn2Pd8As", "space_group": "Immm", "property": "magnetic ground state among collinear orders", "method": {"name": "r²SCAN", "program": "dft", "known_error": "On metals of V to Ni other than oxides and halides in our tests, it told rightly whether a magnet has a net moment or is an antiferromagnet in 82 of 96, made strong magnets' net moments 14% too large on average, and gave moments to 13 of 22 that have no magnetic order. Its competing phases and elements may have used any of our builds. Put on one zero, their energies agreed within 0.13 meV per atom in nine of ten, but about one magnetic run in fifty ended in another state."}, "notes": ["The moments are spins alone, and a site's is that within a sphere whose radius is about 0.4 of its atom's shortest bond.", "A label such as Pd2 counts that element's sites, in the structure's order.", "Plain r²SCAN's moments in the antiferromagnetic metals that we tested were about right where the measured ones are large, but 1 to 2 μB too high where those are about 2 μB or less. Plain r²SCAN also gives moments, small or large, to many metals that have no magnetic order."], "caution": "Some of these results are doubtful; see the notes after them.", "structure": {"cell": {"a": 4.457, "b": 5.668, "c": 13.433}, "sites": [["Mn", "4i", 0, 0, 0.1876], ["Pd", "4g", 0, 0.2443, 0], ["Pd", "4j", 0.5, 0, 0.3154], ["Pd", "8l", 0, 0.2609, 0.3612], ["As", "2c", 0.5, 0.5, 0]], "relaxed_in": "r²SCAN", "starting_structure": "a calculated one from the Alexandria database"}, "values": {"magnetic_order": "antiferromagnetic", "kind_of_order_is_decided_in_this_method": true, "net_moment_μB_per_formula_unit": 0.0, "site_moments_μB": {"Mn": [4.2, -4.2], "Pd2": [0.14, -0.14], "Pd3": [0.09, -0.09]}, "list_of_orders": [{"order": "the ground state's order (spins opposed in none of the Mn–Mn pairs at 3.97 Å, all at 5.06 Å and none at 5.68 Å)", "energy_meV_per_magnetic_atom": -21}, {"order": "spins opposed in half of the Mn–Mn pairs at 3.97 Å, all at 5.06 Å and all at 5.68 Å", "energy_meV_per_magnetic_atom": -13.6}, {"order": "spins opposed in half of the Mn–Mn pairs at 3.97 Å, none at 5.06 Å and all at 5.68 Å", "energy_meV_per_magnetic_atom": -10.2}, {"order": "spins opposed in half of the Mn–Mn pairs at 3.97 Å, none at 5.06 Å and none at 5.68 Å", "energy_meV_per_magnetic_atom": -8.9}, {"order": "spins opposed in all of the Mn–Mn pairs at 3.97 Å, all at 5.06 Å and none at 5.68 Å", "energy_meV_per_magnetic_atom": -3.9}, {"order": "parallel spins", "energy_meV_per_magnetic_atom": 0}]}, "ground_state": {"method": "r²SCAN", "program": "dft", "energy_above_hull_meV_per_atom": 63}, "notes_on_the_results": {"notes": ["By their coarse meshes of k-points, the list's energies can be several meV off.", "Another structure of this formula, one built by analogy with a form of Pt₈In₂As, in space group P4/mmm, lies 59 meV per atom below the crystal.", "Spins are parallel out to 4.46 Å, and opposed in all of the Mn–Mn pairs at 5.04 Å and in none at 5.67 Å. The spins form (001) layers 1.7 to 5.0 Å apart, two up and two down.", "This is the lowest state found from ten collinear starts. The list's distances and energies, per Mn, are from rougher runs with fewer k-points, on the structure relaxed from parallel spins. With the two compared states relaxed and with the full k-points, this state lies 19.3 meV per Mn below parallel spins. The list leaves out further states, from −5.5 up."]}}